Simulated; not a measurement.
{"formula": "PbSe2", "space_group": "Pa-3", "property": "Seebeck coefficient against doping and temperature", "of": {"carriers": "electrons"}, "method": {"name": "Boltzmann equation at a constant relaxation time, on r²SCAN's bands with spin–orbit coupling and without rVV10", "program": "The DFT code and BoltzTraP2 26.3.1", "known_error": "In our tests on six undoped semimetals at 300 K, it had the wrong sign in four, and missed the measured coefficients by 9 to 177 μV/K. In later tests with the DFT code on ScAs and WSi₂, whose bands overlap by over 1 eV, it had the right signs, and missed their small coefficients by up to 7 μV/K. In our tests on 18 doped crystals with gaps under 1 eV in r²SCAN, it missed 76 measured coefficients by 24 μV/K in the median, and nine in ten by under 100."}, "notes": ["BoltzTraP2 interpolated the bands from 47 k-points that symmetry leaves distinct, and misses further points near the edges by about 2 meV.", "Each mass is that of one parabolic band with as many electrons and the same conductivity or Seebeck coefficient. Those are of the electrons alone, and count the undoped crystal's own among them.", "While one sign of carrier conducts, the coefficient depends on how the relaxation time changes with energy, and not on its length. The second set of values has scattering in proportion to the density of states, which in doped crystals missed measurements by more, nearly always falling short, and sometimes had the wrong sign.", "The highest power factor is sought among the dopings of 10¹⁷ to 10²¹ per cm³ that give the coefficient the carriers' own sign, and leave the Fermi level within 0.5 eV of the gap.", "Doping only moves the Fermi level in the static crystal's bands, which is crude at 10²¹ per cm³. Phonon drag and polarons are left out, and whether the crystal can be so doped or so heated isn't calculated.", "The remaining notes are on the crystal's structure and ground state.", "The ground state's two gaps alone don't show whether spin–orbit coupling has inverted the bands.", "Without spin–orbit coupling, the gap in r²SCAN+rVV10 of a compound of Pb, Bi or Po can be far wider than the real one, as it is in PbTe and Bi₂Te₃.", "With spin–orbit coupling a gap in r²SCAN+rVV10 is usually too narrow, unless the bands are inverted, so it needn't be nearer the real one than the gap without."], "caution": "Some of these results are doubtful; see the notes after them.", "values": {"net_doping_per_cm3": [1e+18, 1e+19, 1e+20, 1e+21], "seebeck_coefficient_microvolt_per_K": {"300 K": [-177, -103, -158, -94], "600 K": [41, -210, -241, -137], "900 K": [119, 68, -231, -161]}, "seebeck_coefficient_with_scattering_by_density_of_states_microvolt_per_K": {"300 K": [-89, 2, 68, 74], "600 K": [-70, -82, 9, 94], "900 K": [32, 12, -32, 60]}, "conductivity_over_relaxation_time_1e18_per_ohm_m_s": {"300 K": [0.24, 1.3, 4.8, 26], "600 K": [0.49, 0.65, 3.3, 20], "900 K": [2.0, 1.8, 2.6, 16]}, "undoped_seebeck_coefficient_microvolt_per_K": {"300 K": -62, "600 K": 84, "900 K": 124}, "undoped_seebeck_coefficient_with_scattering_by_density_of_states_microvolt_per_K": {"300 K": -197, "600 K": -57, "900 K": 34}, "undoped_conductivity_over_relaxation_time_1e18_per_ohm_m_s": {"300 K": 0.054, "600 K": 0.51, "900 K": 2.0}, "undoped_carriers_of_each_sign_per_cm3": {"300 K": 1.3e+17, "600 K": 3e+18, "900 K": 1.7e+19}, "fermi_level_above_the_conduction_band_bottom_eV": {"300 K": [0.03, 0.13, 0.23, 0.32], "600 K": [-0.04, 0.02, 0.14, 0.28], "900 K": [-0.09, -0.07, 0.05, 0.24]}, "conductivity_mass_in_electron_masses": {"300 K": [0.12, 0.22, 0.59, 1.1], "600 K": [0.48, 0.54, 0.86, 1.4], "900 K": [1.1, 1.1, 1.3, 1.7]}, "seebeck_mass_in_electron_masses": {"300 K": [0.084, 0.17, 1.4, 3.3], "600 K": [0.51, 0.63, 1.5, 2.7], "900 K": [1.5, 1.5, 1.8, 2.3]}, "highest_power_factor_over_relaxation_time_1e10_W_per_m_K2_s": {"300 K": 26, "600 K": 39, "900 K": 43}, "doping_at_that_power_factor_per_cm3": {"300 K": 6e+20, "600 K": 7e+20, "900 K": 9e+20}, "seebeck_coefficient_at_that_power_factor_microvolt_per_K": {"300 K": -125, "600 K": -156, "900 K": -169}, "gap_of_these_bands_eV": 0.12}, "structure": {"cell": {"a": 7.179}, "sites": [["Pb", "4a", 0, 0, 0], ["Se", "8c", 0.4048, 0.4048, 0.4048]], "relaxed_in": "r²SCAN+rVV10", "starting_structure": "a calculated one from the Open Quantum Materials Database"}, "ground_state": {"method": "r²SCAN+rVV10", "program": "dft", "energy_above_hull_meV_per_atom": 67, "magnetic_order": "none"}, "notes_on_the_results": {"notes": ["The undoped crystal's own electrons and holes change the coefficient by 10 μV/K or more up to 10¹⁹ per cm³ at 600 K and up to 10²⁰ at 900 K, and the second set's often at heavier doping and lower temperature too. Those values, of which some even have their sign reversed, hang on the gap, and on giving electrons and holes the same relaxation time. r²SCAN usually makes a gap too narrow. HSE06 gives these bands a gap of 0.32 eV.", "The bands have a gap of 0.12 eV, against a gap of 0.57 eV without spin–orbit coupling. A narrow gap or an overlap can change much with the method, and these results with it.", "Within 0.3 eV of their bottom, the conduction bands have minima at Γ (one valley), at a point near k = (0.32, 0.32, 0.32) (8 valleys, 0.25 eV higher), at a point near k = (0.4, 0, 0) (6 valleys, 0.27 eV higher) and at X (3 valleys, 0.29 eV higher). Here k is in the reciprocal axes of the conventional cell. Valleys with a barrier of under 15 meV between them count as one.", "The undoped values hang on the gap, and the coefficient above all on the assumption that electrons and holes have the same relaxation time. At 600 K the two sets disagree even in its sign, so the bands alone don't settle it.", "The remaining notes are on the crystal's structure and ground state.", "Another structure of this formula, one from the Materials Project in space group I4/mcm, lies 37 meV per atom below the crystal."]}, "run_times": {"this_property": ["r²SCAN single point, 2 runs (12 atoms): 8 s (32 k-points) and 10 s (108 k-points) on 4 vCPUs (AMD EPYC).", "r²SCAN single point with band energies, 3 runs (12 atoms, 54 k-points): from 10 s (bands at 7 k-points) to 17 s (bands at 36 k-points) on 4 vCPUs (AMD EPYC), summing to 40 s.", "r²SCAN+SOC single point with band energies, 4 runs (12 atoms, 54 k-points): from 10 s (bands at 2 k-points) to 33 s (bands at 50 k-points) on 16 vCPUs (AMD EPYC), summing to 68 s.", "BoltzTraP2, band interpolation and Boltzmann transport (12 atoms, 8 bands, 47 irreducible k-points): 3 s on 4 vCPUs (AMD EPYC).", "BoltzTraP2, band interpolation and search for valleys (12 atoms, 8 bands, 47 irreducible k-points): 3 s on 4 vCPUs (AMD EPYC).", "Together these used 22 vCPU-minutes."]}}